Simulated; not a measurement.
{"formula": "HoFe6Sn6", "space_group": "Immm", "property": "orbital make-up of the electronic states", "method": {"name": "r²SCAN, with Löwdin's projections of the states", "program": "our DFT code", "known_error": "In our tests on 61 crystals, our DFT code and VASP agreed within 0.05 eV on a centre and 1 point on a share nine times in ten, but another choice of orbitals often changes a share by 10 to 60% of itself, and typically moves a centre by 0.1 eV, or by 0.3 for an early metal's d and 0.7 for a metal's p."}, "notes": ["Our DFT code projects the states on free atoms' orbitals, made orthogonal by Löwdin's method, and our own script averages over energy, so counts and shares are approximate.", "A shell's centre is the mean energy of the middle 80% of its filled states, over all its element's atoms, and its marks are the means around their 10% and 90% points. Its count includes its share of the bonds, so a formally empty shell has one too.", "Energies are from the Fermi level, and states are counted down to −12 eV, or −17 for Ho 5d, Sn 5s and Sn 5p. A shell may have gaps between its marks, so its centre is a mean and needn't be a level. Weight in a distant band can pull a mark far out, and the centre too.", "Densities of states are of both spins, and are converged to about 5%, except beside narrow peaks and in dips. Those at the Fermi level are averaged over about 0.1 eV, so beside a steep edge they take in its tail.", "The rest of the states lies in shells that aren't named, such as most elements' outer s, or in no orbital, as between the atoms. Most metals' empty p shells aren't projected on, so their neighbours' counts and shares take in part of that weight.", "The d shell of Ho is wide enough to take in part of the neighbours' states, so its weight in the filled states and at the Fermi level can be too high.", "These states are calculated without spin–orbit coupling, which would split Sn 5p.", "The remaining notes are on the crystal's structure and ground state.", "Ho is calculated as trivalent, with its 4f electrons held in the core, so their moment and levels are left out. Its PAW file is pslibrary's, regenerated with an added f projector that was set by agreement with VASP.", "r²SCAN puts the magnetic metals Cr, Fe and Co too low in energy beside many of their compounds, so one that has been made can seem unstable, most of all where that element is among its competing phases. r²SCAN puts grey tin, the reference for Sn, about 0.1 eV per atom too far below white tin, the metal (against the real difference in Mehl et al., arXiv:2010.07168). So a metal's formation energy can be about 0.1 eV too high for each Sn atom, as our fit to measured intermetallics also finds, with a wide scatter. That changes its energy above the hull only where elemental Sn is a competing phase.", "r²SCAN can give a metal moments that are too large, or that the real one lacks, and can choose the wrong order."], "structure": {"cell": {"a": 5.411, "b": 8.955, "c": 28.05}, "sites": [["Ho", "2a", 0, 0, 0], ["Ho", "4j", 0.5, 0, 0.1694], ["Fe", "4h", 0, 0.2541, 0.5], ["Fe", "8k", 0.25, 0.25, 0.25], ["Fe", "8l", 0, 0.2471, 0.1668], ["Fe", "16o", 0.2495, 0.2467, 0.0833], ["Sn", "4g", 0, 0.3354, 0], ["Sn", "4i", 0, 0, 0.112], ["Sn", "4i", 0, 0, 0.2238], ["Sn", "4i", 0, 0, 0.4448], ["Sn", "4j", 0.5, 0, 0.0563], ["Sn", "4j", 0.5, 0, 0.2804], ["Sn", "4j", 0.5, 0, 0.3903], ["Sn", "8l", 0, 0.1641, 0.3338]], "relaxed_in": "r²SCAN", "starting_structure": "a measured one from the Crystallography Open Database"}, "values": {"filled_shells": {"Ho 5d": {"electrons_per_atom": 2.6, "centre_eV": -2.95, "lower_mark_eV": -7.9, "upper_mark_eV": -0.6}, "Fe 3d": {"electrons_per_atom": 6.8, "centre_eV": -2.88, "lower_mark_eV": -4.6, "upper_mark_eV": -1.0}, "Sn 5s": {"electrons_per_atom": 1.4, "centre_eV": -8.1, "lower_mark_eV": -10.9, "upper_mark_eV": -3.4}, "Sn 5p": {"electrons_per_atom": 2.9, "centre_eV": -3.84, "lower_mark_eV": -8.0, "upper_mark_eV": -1.2}}, "states_at_the_fermi_level_per_eV_per_atom": 0.38, "mean_states_per_eV_per_atom_in_ranges_from_the_fermi_level": {"−1.5 to 0 eV": 0.65, "−0.3 to 0 eV": 0.28, "0 to 0.3 eV": 0.45, "0 to 1.5 eV": 0.82}, "shares_at_the_fermi_level_percent": {"Fe 3d": 60, "Sn 5p": 19, "Ho 5d": 12, "Sn 5s": 4, "the rest": 6}, "states_at_the_fermi_level_per_eV_per_atom_of_its_element": {"Ho 5d": 0.58, "Fe 3d": 0.49, "Sn 5s": 0.034, "Sn 5p": 0.16}}, "ground_state": {"method": "r²SCAN", "program": "our DFT code", "energy_above_hull_meV_per_atom": 64, "magnetic_order_without_4f_moments": "antiferromagnetic"}, "notes_on_the_results": {"notes": ["Within 1.5 eV of the Fermi level the density of states, per eV and atom and averaged over about 0.1 eV, is highest (1.37) at +1.20 eV. Within 1.5 eV of the Fermi level it is lowest (0.25) at −0.20 eV."]}, "run_times": {"this_property": ["Our DFT code, r²SCAN single point with density of states (78 atoms, 84 k-points, 288-point k-mesh for the density of states, spin-polarised): 60 min on 32 vCPUs (Intel Xeon)."]}}